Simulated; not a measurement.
{"formula": "BaCa2MgAu4", "space_group": "R-3m", "property": "plasma frequency and Fermi velocity", "method": {"name": "r²SCAN", "program": "The DFT code and BoltzTraP2 26.3.1", "known_error": "In our tests on 28 metals, its plasma frequencies missed the measured ones by 13% in the median and were mostly too high, most of all in the magnets Fe and FeSn, at 1.7 and 2.6 times the measured."}, "notes": ["BoltzTraP2 interpolated the bands from 132 irreducible k-points. The sums over the Fermi surface are at 300 K, without spin–orbit coupling. The plasma frequency is Drude's, unscreened. All electrons are taken to have one mean free path λ, which isn't calculated. Correlations that make electrons heavier are left out."], "values": {"plasma_frequency_eV": 3.57, "rms_fermi_velocity_1e5_m_per_s": 4.71, "resistivity_times_mean_free_path_1e-16_ohm_m2": 19.4, "lowest_plasma_frequency_eV": 3.42, "highest_plasma_frequency_eV": 3.64, "resistivity_times_mean_free_path_along_best_axis_1e-16_ohm_m2": 18.7, "resistivity_times_mean_free_path_along_worst_axis_1e-16_ohm_m2": 21.0}, "structure": {"cell": {"a": 5.013, "c": 28.165}, "sites": [["Ba", "3a", 0, 0, 0], ["Ca", "6c", 0, 0, 0.2334], ["Mg", "3b", 0, 0, 0.5], ["Au", "6c", 0, 0, 0.1283], ["Au", "6c", 0, 0, 0.4023]], "relaxed_in": "r²SCAN", "starting_structure": "a calculated one from the Alexandria database"}, "ground_state": {"method": "r²SCAN", "program": "dft", "energy_above_hull_meV_per_atom": 75, "magnetic_order": "none"}, "notes_on_the_results": {"notes": ["The plasma frequency is 3.64 eV in the ab plane and 3.42 along c, with a root mean square of 3.57. On their own k-mesh, these sums have 0.56 states per eV and atom at the Fermi level.", "The resistivity times λ is 18.7 × 10⁻¹⁶ Ω m² in the ab plane and 21.0 along c, with a harmonic mean of 19.4."]}, "run_times": {"this_property": ["r²SCAN single point with band energies (8 atoms, 256 k-points, bands at 50 k-points): 18 s on 4 vCPUs (AMD EPYC).", "r²SCAN single point with band energies, 2 runs (8 atoms, 256 k-points): 10 s (bands at 132 k-points) and 11 s (bands at 320 k-points) on 16 vCPUs (AMD EPYC).", "BoltzTraP2, band interpolation and Boltzmann transport, 2 runs (8 atoms, 5 bands): 5 s (50 irreducible k-points) and 5 s (132 irreducible k-points) on 4 vCPUs (AMD EPYC).", "Together these used 7.5 vCPU-minutes."]}}